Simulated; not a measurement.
{"formula": "Ag8Zn2In", "space_group": "C2/m", "property": "electric field gradients and quadrupole couplings", "method": {"name": "r²SCAN", "program": "dft", "known_error": "In our tests on 74 crystals, 83 quadrupole couplings of various elements lay typically 10% from the measured ones, and within 25% four times in five, though small ones can be far off."}, "notes": ["The gradients are for atoms at rest. Vzz is the tensor's principal value of largest size. A coupling is the size of eQVzz/h, for the isotope's tabulated quadrupole moment Q (Stone, IAEA, INDC(NDS)-0833, 2021). A site's number counts its element's sites in the structure's order.", "Spin–orbit coupling is left out, which can move the gradients at and beside In. In our tests it moved some heavy elements' by next to nothing, and Bi's in Bi₂Se₃ by over half."], "caution": "Some of these results are doubtful; see the notes after them.", "structure": {"cell": {"a": 14.619, "b": 4.106, "c": 6.561, "beta": 107.3}, "sites": [["Ag", "4i", 0.0989, 0, 0.4635], ["Ag", "4i", 0.1826, 0, 0.9197], ["Ag", "4i", 0.3534, 0, 0.7932], ["Ag", "4i", 0.453, 0, 0.2756], ["Zn", "4i", 0.2768, 0, 0.3559], ["In", "2a", 0, 0, 0]], "relaxed_in": "r²SCAN", "starting_structure": "a calculated one from the Alexandria database"}, "values": {"sites": {"Ag1": {"Vzz_1e21_V_per_m2": 2.09, "asymmetry": 0.58}, "Ag2": {"Vzz_1e21_V_per_m2": 0.7, "asymmetry": 0.3}, "Ag3": {"Vzz_1e21_V_per_m2": -3.19, "asymmetry": 0.66}, "Ag4": {"Vzz_1e21_V_per_m2": 1.2, "asymmetry": 0.81}, "Zn": {"Vzz_1e21_V_per_m2": -1.08, "asymmetry": 0.65, "isotope": "67Zn", "quadrupole_coupling_size_MHz": 3.19, "highest_NQR_line_MHz": 0.895}, "In": {"Vzz_1e21_V_per_m2": -3.36, "asymmetry": 0.51, "Vzz_axis": "at 14° to its shortest bond (to Ag)", "isotope": "115In", "quadrupole_coupling_size_MHz": 62.6, "highest_NQR_line_MHz": 10.2}}}, "ground_state": {"method": "r²SCAN", "program": "dft", "energy_above_hull_meV_per_atom": 13, "magnetic_order": "none"}, "notes_on_the_results": {"notes": ["By Löwdin's projections, In's p orbital along the axis of Vzz holds 0.98 electrons, and the two across it 0.91 each on average. These counts move charge from anions to cations, so they compare only between sites with like neighbours, and to about 0.03 electron. In our tests an imbalance of under 0.2 electron followed the gradient poorly.", "At Ag1, Ag2, Ag3, Ag4 and Zn, a coarser mesh of k-points may change the gradient by up to a quarter, or by 0.04 × 10²¹ V/m² where it is small.", "Where the asymmetry is near 1, Vzz's sign and axis say little."]}, "run_times": {"this_property": ["r²SCAN single point with electric field gradients, 2 runs (11 atoms): 16 s (512 k-points) and 39 s (1,152 k-points) on 16 vCPUs (AMD EPYC).", "r²SCAN single point (11 atoms, 512 k-points): 23 s on 16 vCPUs (AMD EPYC).", "Together these used 21 vCPU-minutes."]}}